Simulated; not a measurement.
{"material": "HfAl₃ on 6H-SiC(0001)", "family": "contacts to silicon carbide", "design": {"semiconductor": "6H-SiC", "face": "(0001)", "contact": "HfAl3"}, "name": "HfAl₃ on 6H-SiC(0001)", "semiconductor": "6H-SiC", "semiconductor_face": "(0001)", "contact": "HfAl3", "contact_structure": "D0₂₃", "contact_space_group": "I4/mmm", "spin": "none, so any magnetic order is left out", "terminating_element": null, "segregated_element": null, "method": "Periodic cells of alternating semiconductor and contact, each with two interfaces and its own orientation of the contact, which takes the strain. The learned potential PET-MAD chose each cell's endings and arrangement. Our DFT code then relaxed all but the semiconductor's middle in r²SCAN (PAW, 480 eV). A barrier joins r²SCAN's Fermi level to the bulk's HSE06 band edges through the electrostatic potential in that middle, with spin–orbit coupling in the valence edge. It is the named face's, and the interface energy is the mean of that face's and the opposite one's. The interface energy is against the bulk semiconductor and the strained contact, whose strain energy is the learned potential's, at the chemical potentials given, which are in the middle of any range that is left free, and against the pure element for any added atoms. That with no reservoir has each cell at the potentials that favour it least, of those that the two crystals allow. A relaxation has settled once its forces are under 0.12 eV/Å and the next step promises under 0.03 eV, or once they are under 0.35 eV/Å and two steps have gained under 0.03 eV.", "check_against_measurements": {"summary": "This method failed its comparison with measurements on such contacts. Against 8 published barriers of cleanly laid or reacted contacts on bare 6H-SiC, it was 0.39 eV off (root mean square), and 0.18 eV too high on average. Seven more, on oxygen-covered 3C-SiC, were 0.71 eV too low. Over all 15, the difference between two contacts was 0.51 eV off, which is worse than the 0.41 eV of predicting none, and had the right sign in only 12 of 23 pairs that differ by 0.2 eV or more. Most compounds, and interface energies, are unchecked. The calculated gaps are 0.11 to 0.14 eV under the measured ones in Hara's thesis (Kyoto University). So these values are this method's, and aren't known to be a real contact's.", "properties": {}}, "notes": ["on this polar face the barrier is rough, as the potential's slope in the semiconductor's middle is followed in a straight line to the face", "every interface is clean and at 0 K; the search lets the outer 3 to 4 Å of each crystal mix, which for a reactive metal can take up most or all of the contact, as that may be only 11 Å thick", "the search is short and can miss the lowest arrangement, and the barriers have no image lowering or band bending", "the k-mesh is shifted to leave out the zone's centre, so states at a band's very edge aren't sampled; a negative barrier means that the Fermi level lies in the band, and its size is rough", "VASP supplied the band edges' small steps from the k-mesh to the true extrema, and the spin–orbit shift", "the search could add or remove outer atoms, so the element that meets the contact needn't be the one that usually ends this face"], "electron_barrier_eV": 0.78, "hole_barrier_eV": 2.13, "hse06_band_gap_eV": 2.91, "interface_energy_J_per_m2": 1.8, "interface_energy_with_no_reservoir_J_per_m2": 1.88, "values_are": "means over the cells", "cells_without_a_result": 0, "barrier_standard_error_eV": 0.19, "barrier_standard_error_is": "from the 0.27 eV by which such a contact's cells usually scatter", "chemical_potentials_against_the_elements_eV": {"Si": -0.36, "C": -0.36, "Hf": -0.88, "Al": -0.29}, "cells": [{"contact_face": "(001)", "contact_strains_percent": [-1.5, -5.2], "area_angstrom2": 73.8, "formula": "C81Al58Hf20Si81", "electron_barrier_eV": 0.63, "hole_barrier_eV": 2.28, "interface_energy_J_per_m2": 1.68, "rough_electron_barrier_at_the_opposite_face_eV": 2.12, "k_mesh": [6, 2, 1], "largest_force_eV_per_angstrom": 0.106, "relaxation_settled": true, "thickest_mixed_layer_angstrom": 0.0, "contact_atoms": 78, "contact_atoms_over_3.6_angstrom_from_the_semiconductors": 60, "structure_from_the_learned_potential": {"lattice_angstrom": [[0.0, 5.329, 0.0], [-13.845, -2.664, 0.0], [1.073, 0.447, 40.262]], "species": ["Al", "Al", "Al", "Al", "Al", "Hf", "Hf", "Hf", "Hf", "Hf", "Al", "Al", "Al", "Al", "Al", "Al", "Al", "Al", "Al", "C", "C", "C", "C", "C", "C", "C", "C", "C", "Si", "Si", "Si", "Si", "Si", "Si", "Si", "Si", "Si", "C", "C", "C", "C", "C", "C", "C", "C", "C", "Si", "Si", "Si", "Si", "Si", "Si", "Si", "Si", "Si", "C", "C", "C", "C", "C", "C", "C", "C", "C", "Si", "Si", "Si", "Si", "Si", "Si", "Si", "Si", "Si", "C", "C", "C", "C", "C", "C", "C", "C", "C", "Si", "Si", "Si", "Si", "Si", "Si", "Si", "Si", "Si", "C", "C", "C", "C", "C", "C", "C", "C", "C", "Si", "Si", "Si", "Si", "Si", "Si", "Si", "Si", "Si", "C", "C", "C", "C", "C", "C", "C", "C", "C", "Si", "Si", "Si", "Si", "Si", "Si", "Si", "Si", "Si", "C", "C", "C", "C", "C", "C", "C", "C", "C", "Si", "Si", "Si", "Si", "Si", "Si", "Si", "Si", "Si", "C", "C", "C", "C", "C", "C", "C", "C", "C", "Si", "Si", "Si", "Si", "Si", "Si", "Si", "Si", "Si", "C", "C", "C", "C", "C", "C", "C", "C", "C", "Si", "Si", "Si", "Si", "Si", "Si", "Si", "Si", "Si", "Hf", "Hf", "Hf", "Hf", "Al", "Al", "Hf", "Al", "Al", "Al", "Al", "Al", "Al", "Al", "Al", "Al", "Al", "Al", "Al", "Al", "Al", "Al", "Al", "Al", "Hf", "Hf", "Hf", "Hf", "Hf", "Al", "Al", "Al", "Al", "Al", "Al", "Al", "Al", "Al", "Al", "Hf", "Hf", "Hf", "Hf", "Hf", "Al", "Al", "Al", "Al", "Al", "Al", "Al", "Al", "Al", "Al", "Al", "Al", "Al", "Al", "Al"], "cartesian_positions_angstrom": [[-2.008, 4.856, -14.527], [-7.503, -0.4, -14.585], [-13.072, -0.468, -14.495], [-4.8, 2.145, -14.558], [-10.3, 2.208, -14.528], [-4.764, -0.528, -14.583], [-7.539, 2.274, -14.578], [-2.029, 2.198, -14.497], [-10.269, -0.46, -14.498], [-13.075, 2.197, -14.469], [-6.161, 3.561, -12.419], [-3.252, 3.55, -12.386], [-9.066, 3.499, -12.382], [-11.972, -1.761, -12.342], [-0.331, 3.472, -12.341], [-11.223, 0.896, -12.328], [-1.1, 0.812, -12.324], [-8.099, 0.871, -12.334], [-4.206, 0.83, -12.325], [-6.154, 3.556, -10.405], [-4.585, 0.895, -10.385], [-7.722, 0.874, -10.384], [-10.806, 0.898, -10.366], [-3.08, 3.557, -10.374], [-9.227, 3.548, -10.371], [-1.502, 0.877, -10.36], [-12.287, -1.767, -10.357], [-0.023, 3.545, -10.354], [-6.156, 1.771, -9.833], [-4.617, -0.889, -9.786], [-3.05, 1.781, -9.778], [-7.693, -0.896, -9.782], [-10.759, -0.881, -9.768], [-9.258, 1.779, -9.774], [-12.332, 1.786, -9.763], [-1.549, 4.44, -9.76], [-13.825, -0.885, -9.755], [-6.156, 1.772, -7.906], [-4.619, -0.888, -7.881], [-3.069, 1.777, -7.873], [-7.69, -0.892, -7.876], [-9.237, 1.774, -7.87], [-10.763, -0.886, -7.865], [-12.318, 1.78, -7.861], [-13.838, -0.888, -7.854], [-1.544, 4.438, -7.858], [-4.619, 2.661, -7.26], [-7.69, 2.66, -7.256], [-6.155, 0.001, -7.256], [-10.772, 2.665, -7.241], [-3.082, -0.0, -7.244], [-9.226, -0.002, -7.242], [-12.302, 0.002, -7.236], [-1.536, 2.663, -7.235], [-0.007, 0.0, -7.232], [-12.306, 0.0, -5.338], [-9.229, -0.001, -5.342], [-10.77, 2.665, -5.341], [-6.154, 0.002, -5.35], [-7.692, 2.663, -5.35], [-3.08, -0.0, -5.344], [-4.617, 2.664, -5.352], [-0.002, -0.0, -5.335], [-1.539, 2.664, -5.337], [-0.0, 1.776, -4.72], [-10.768, -0.888, -4.722], [-12.307, 1.776, -4.721], [-7.69, -0.889, -4.727], [-9.229, 1.776, -4.725], [-4.618, 4.44, -4.727], [-6.154, 1.776, -4.727], [-1.541, 4.441, -4.721], [-3.08, 1.776, -4.725], [0.0, 1.776, -2.831], [-10.768, -0.888, -2.831], [-12.307, 1.776, -2.831], [-7.692, -0.888, -2.831], [-9.23, 1.776, -2.831], [-4.615, 4.441, -2.831], [-6.153, 1.776, -2.831], [-1.538, 4.441, -2.831], [-3.077, 1.776, -2.831], [-1.538, 0.888, -2.204], [-12.307, -1.776, -2.204], [0.0, 3.553, -2.204], [-9.23, -1.776, -2.204], [-10.768, 0.888, -2.204], [-6.153, 3.553, -2.204], [-7.692, 0.888, -2.204], [-3.077, 3.553, -2.204], [-4.615, 0.888, -2.204], [-1.538, 0.888, -0.317], [-12.307, -1.776, -0.317], [0.0, 3.553, -0.317], [-9.23, -1.776, -0.317], [-10.768, 0.888, -0.317], [-6.153, 3.553, -0.317], [-7.692, 0.888, -0.317], [-3.077, 3.553, -0.317], [-4.615, 0.888, -0.317], [-12.307, 0.0, 0.314], [-9.23, 0.0, 0.314], [-10.768, 2.664, 0.314], [-6.153, 0.0, 0.314], [-7.692, 2.664, 0.314], [-3.077, 0.0, 0.314], [-4.615, 2.664, 0.314], [0.0, 0.0, 0.314], [-1.538, 2.664, 0.314], [-12.307, 0.0, 2.206], [-9.23, 0.0, 2.206], [-10.768, 2.664, 2.206], [-6.153, 0.0, 2.206], [-7.692, 2.664, 2.206], [-3.077, 0.0, 2.206], [-4.615, 2.664, 2.206], [0.0, 0.0, 2.206], [-1.538, 2.664, 2.206], [-1.538, 0.888, 2.831], [-12.307, -1.776, 2.831], [0.0, 3.553, 2.831], [-9.23, -1.776, 2.831], [-10.768, 0.888, 2.831], [-6.153, 3.553, 2.831], [-7.692, 0.888, 2.831], [-3.077, 3.553, 2.831], [-4.615, 0.888, 2.831], [-1.538, 0.887, 4.721], [-12.304, -1.772, 4.725], [0.002, 3.558, 4.723], [-9.23, -1.783, 4.731], [-10.764, 0.886, 4.732], [-6.156, 3.557, 4.725], [-7.697, 0.886, 4.732], [-3.077, 3.552, 4.721], [-4.617, 0.894, 4.723], [-0.002, 1.781, 5.334], [-10.762, -0.892, 5.354], [-12.3, 1.781, 5.341], [-7.698, -0.892, 5.354], [-9.23, 1.774, 5.365], [-4.614, 4.446, 5.334], [-6.16, 1.781, 5.341], [-1.542, 4.439, 5.34], [-3.074, 1.775, 5.34], [-13.849, -0.881, 7.225], [-4.611, 4.448, 7.225], [-6.16, 1.785, 7.235], [-12.3, 1.785, 7.235], [-1.547, 4.437, 7.24], [-3.068, 1.773, 7.24], [-10.759, -0.892, 7.261], [-7.701, -0.893, 7.262], [-9.23, 1.775, 7.287], [-0.004, 5.334, 7.83], [-4.611, 2.67, 7.829], [-12.307, 0.005, 7.836], [-6.153, 0.004, 7.836], [-3.081, -0.001, 7.864], [-1.534, 2.664, 7.864], [-10.774, 2.664, 7.9], [-7.686, 2.664, 7.901], [-9.23, -0.002, 7.905], [-0.018, 0.007, 9.713], [-4.602, 2.672, 9.713], [-6.15, 0.008, 9.721], [-12.316, 0.009, 9.722], [-3.086, -0.005, 9.795], [-1.534, 2.659, 9.796], [-10.784, 2.666, 9.836], [-7.682, 2.665, 9.837], [-9.233, 0.003, 9.847], [-6.097, 1.765, 10.379], [-12.367, 1.768, 10.38], [-3.089, 1.779, 10.366], [-1.531, 4.444, 10.367], [-13.815, -0.896, 10.373], [-4.648, 4.435, 10.374], [-10.809, -0.868, 10.403], [-7.656, -0.868, 10.404], [-9.232, 1.785, 10.458], [-7.454, 2.66, 12.493], [-11.001, 2.658, 12.493], [-1.405, 2.652, 12.494], [-3.209, -0.014, 12.495], [-4.466, 2.696, 12.485], [-0.157, 0.033, 12.494], [-9.233, -0.015, 12.596], [-12.228, 0.036, 12.587], [-6.24, 0.036, 12.593], [-5.116, 4.0, 14.796], [-13.352, -1.327, 14.802], [-5.082, 1.325, 14.793], [-13.383, 1.325, 14.798], [-2.294, 1.306, 14.868], [-2.326, 3.97, 14.87], [-7.885, 1.306, 14.93], [-10.583, 1.305, 14.933], [-10.574, -1.338, 14.943], [-7.898, -1.336, 14.942], [-6.477, 2.652, 17.009], [-3.683, -0.017, 16.992], [-11.992, 2.65, 17.022], [-9.235, -0.015, 17.051], [-0.936, 2.647, 16.999], [-3.718, 2.648, 17.063], [-0.897, -0.018, 17.064], [-9.236, 2.65, 17.183], [-6.446, -0.011, 17.095], [-12.019, -0.013, 17.098], [-7.842, 1.317, 19.197], [-5.068, 3.981, 19.166], [-13.395, 1.314, 19.185], [-10.635, -1.343, 19.208], [-2.302, 1.312, 19.157], [-7.841, -1.342, 19.197], [-5.068, 1.318, 19.166], [-13.393, -1.35, 19.185], [-10.638, 1.315, 19.209], [-2.305, 3.978, 19.158], [-9.236, 2.653, 21.264], [-6.459, -0.006, 21.24], [-0.923, -0.021, 21.264], [-12.005, -0.017, 21.285], [-3.684, 2.641, 21.236], [-6.459, 2.656, 21.334], [-3.689, -0.023, 21.316], [-12.005, 2.647, 21.371], [-9.233, -0.012, 21.366], [-0.923, 2.642, 21.339], [-7.844, -1.316, 23.505], [-5.074, 1.32, 23.49], [-13.382, -1.335, 23.549], [-10.622, 1.297, 23.55], [-2.309, 3.945, 23.502], [-7.85, 1.352, 23.515], [-5.073, 3.982, 23.47], [-13.393, 1.326, 23.55], [-10.611, -1.365, 23.551], [-2.304, 1.281, 23.513]]}, "structure_relaxed_in_r2scan": {"lattice_angstrom": [[0.0, 5.329, 0.0], [-13.845, -2.664, 0.0], [1.069, 0.45, 40.266]], "species": ["Al", "Al", "Al", "Al", "Al", "Hf", "Hf", "Hf", "Hf", "Hf", "Al", "Al", "Al", "Al", "Al", "Al", "Al", "Al", "Al", "C", "C", "C", "C", "C", "C", "C", "C", "C", "Si", "Si", "Si", "Si", "Si", "Si", "Si", "Si", "Si", "C", "C", "C", "C", "C", "C", "C", "C", "C", "Si", "Si", "Si", "Si", "Si", "Si", "Si", "Si", "Si", "C", "C", "C", "C", "C", "C", "C", "C", "C", "Si", "Si", "Si", "Si", "Si", "Si", "Si", "Si", "Si", "C", "C", "C", "C", "C", "C", "C", "C", "C", "Si", "Si", "Si", "Si", "Si", "Si", "Si", "Si", "Si", "C", "C", "C", "C", "C", "C", "C", "C", "C", "Si", "Si", "Si", "Si", "Si", "Si", "Si", "Si", "Si", "C", "C", "C", "C", "C", "C", "C", "C", "C", "Si", "Si", "Si", "Si", "Si", "Si", "Si", "Si", "Si", "C", "C", "C", "C", "C", "C", "C", "C", "C", "Si", "Si", "Si", "Si", "Si", "Si", "Si", "Si", "Si", "C", "C", "C", "C", "C", "C", "C", "C", "C", "Si", "Si", "Si", "Si", "Si", "Si", "Si", "Si", "Si", "C", "C", "C", "C", "C", "C", "C", "C", "C", "Si", "Si", "Si", "Si", "Si", "Si", "Si", "Si", "Si", "Hf", "Hf", "Hf", "Hf", "Al", "Al", "Hf", "Al", "Al", "Al", "Al", "Al", "Al", "Al", "Al", "Al", "Al", "Al", "Al", "Al", "Al", "Al", "Al", "Al", "Hf", "Hf", "Hf", "Hf", "Hf", "Al", "Al", "Al", "Al", "Al", "Al", "Al", "Al", "Al", "Al", "Hf", "Hf", "Hf", "Hf", "Hf", "Al", "Al", "Al", "Al", "Al", "Al", "Al", "Al", "Al", "Al", "Al", "Al", "Al", "Al", "Al"], "cartesian_positions_angstrom": [[-2.005, 4.863, -14.49], [-7.512, -0.387, -14.572], [-13.073, -0.47, -14.472], [-4.784, 2.123, -14.584], [-10.29, 2.191, -14.474], [-4.764, -0.558, -14.566], [-7.527, 2.294, -14.556], [-2.029, 2.208, -14.502], [-10.277, -0.482, -14.502], [-13.071, 2.194, -14.481], [-6.15, 3.557, -12.375], [-3.255, 3.503, -12.361], [-9.042, 3.572, -12.358], [-11.981, -1.801, -12.339], [-0.328, 3.522, -12.339], [-11.208, 0.844, -12.318], [-1.099, 0.874, -12.314], [-8.023, 0.933, -12.303], [-4.285, 0.806, -12.309], [-6.156, 3.558, -10.388], [-4.592, 0.899, -10.373], [-7.719, 0.872, -10.367], [-10.804, 0.9, -10.366], [-3.084, 3.561, -10.37], [-9.226, 3.545, -10.37], [-1.507, 0.871, -10.363], [-12.287, -1.764, -10.361], [-0.024, 3.54, -10.361], [-6.157, 1.776, -9.807], [-4.618, -0.888, -9.772], [-3.054, 1.782, -9.774], [-7.695, -0.898, -9.768], [-10.759, -0.882, -9.765], [-9.255, 1.778, -9.767], [-12.331, 1.785, -9.762], [-1.546, 4.436, -9.758], [-13.829, -0.888, -9.753], [-6.157, 1.773, -7.893], [-4.618, -0.888, -7.872], [-3.066, 1.776, -7.873], [-7.69, -0.892, -7.868], [-9.239, 1.772, -7.869], [-10.764, -0.884, -7.865], [-12.318, 1.779, -7.863], [-13.84, -0.891, -7.857], [-1.544, 4.439, -7.86], [-4.616, 2.66, -7.259], [-7.694, 2.661, -7.254], [-6.154, 0.0, -7.252], [-10.773, 2.666, -7.245], [-3.08, -0.0, -7.245], [-9.228, -0.002, -7.243], [-12.305, 0.001, -7.24], [-1.535, 2.664, -7.24], [-0.006, -0.001, -7.236], [-12.305, -0.0, -5.339], [-9.229, -0.0, -5.342], [-10.77, 2.664, -5.343], [-6.154, 0.001, -5.348], [-7.691, 2.663, -5.348], [-3.079, -0.0, -5.343], [-4.616, 2.663, -5.351], [-0.002, -0.001, -5.337], [-1.538, 2.664, -5.339], [-0.001, 1.776, -4.725], [-10.767, -0.889, -4.726], [-12.307, 1.776, -4.725], [-7.691, -0.889, -4.729], [-9.229, 1.776, -4.728], [-4.617, 4.44, -4.73], [-6.154, 1.776, -4.729], [-1.54, 4.44, -4.725], [-3.078, 1.776, -4.728], [0.0, 1.776, -2.831], [-10.768, -0.888, -2.831], [-12.307, 1.776, -2.831], [-7.692, -0.888, -2.831], [-9.23, 1.776, -2.831], [-4.615, 4.441, -2.831], [-6.153, 1.776, -2.831], [-1.538, 4.441, -2.831], [-3.077, 1.776, -2.831], [-1.538, 0.888, -2.204], [-12.307, -1.776, -2.204], [0.0, 3.553, -2.204], [-9.23, -1.776, -2.204], [-10.768, 0.888, -2.204], [-6.153, 3.553, -2.204], [-7.692, 0.888, -2.204], [-3.077, 3.553, -2.204], [-4.615, 0.888, -2.204], [-1.538, 0.888, -0.317], [-12.307, -1.776, -0.317], [0.0, 3.553, -0.317], [-9.23, -1.776, -0.317], [-10.768, 0.888, -0.317], [-6.153, 3.553, -0.317], [-7.692, 0.888, -0.317], [-3.077, 3.553, -0.317], [-4.615, 0.888, -0.317], [-12.307, 0.0, 0.314], [-9.23, 0.0, 0.314], [-10.768, 2.664, 0.314], [-6.153, 0.0, 0.314], [-7.692, 2.664, 0.314], [-3.077, 0.0, 0.314], [-4.615, 2.664, 0.314], [0.0, 0.0, 0.314], [-1.538, 2.664, 0.314], [-12.307, 0.0, 2.206], [-9.23, 0.0, 2.206], [-10.768, 2.664, 2.206], [-6.153, 0.0, 2.206], [-7.692, 2.664, 2.206], [-3.077, 0.0, 2.206], [-4.615, 2.664, 2.206], [0.0, 0.0, 2.206], [-1.538, 2.664, 2.206], [-1.538, 0.888, 2.831], [-12.307, -1.776, 2.831], [0.0, 3.553, 2.831], [-9.23, -1.776, 2.831], [-10.768, 0.888, 2.831], [-6.153, 3.553, 2.831], [-7.692, 0.888, 2.831], [-3.077, 3.553, 2.831], [-4.615, 0.888, 2.831], [-1.538, 0.884, 4.72], [-12.304, -1.772, 4.725], [0.002, 3.557, 4.722], [-9.23, -1.781, 4.729], [-10.764, 0.887, 4.73], [-6.156, 3.557, 4.725], [-7.696, 0.887, 4.73], [-3.077, 3.549, 4.721], [-4.617, 0.892, 4.722], [-0.003, 1.78, 5.337], [-10.763, -0.89, 5.354], [-12.301, 1.781, 5.341], [-7.698, -0.89, 5.354], [-9.23, 1.776, 5.363], [-4.613, 4.445, 5.336], [-6.159, 1.78, 5.341], [-1.542, 4.436, 5.342], [-3.073, 1.772, 5.342], [-13.85, -0.882, 7.222], [-4.611, 4.448, 7.222], [-6.158, 1.784, 7.227], [-12.302, 1.784, 7.228], [-1.546, 4.435, 7.237], [-3.07, 1.77, 7.237], [-10.761, -0.89, 7.256], [-7.7, -0.89, 7.256], [-9.23, 1.778, 7.276], [-0.004, 5.332, 7.835], [-4.612, 2.668, 7.835], [-12.309, 0.005, 7.843], [-6.152, 0.005, 7.843], [-3.079, -0.003, 7.872], [-1.536, 2.662, 7.871], [-10.776, 2.665, 7.897], [-7.685, 2.664, 7.897], [-9.23, 0.005, 7.904], [-0.012, 0.005, 9.701], [-4.604, 2.67, 9.701], [-6.147, 0.007, 9.71], [-12.314, 0.008, 9.71], [-3.085, -0.005, 9.797], [-1.531, 2.66, 9.795], [-10.79, 2.67, 9.815], [-7.671, 2.669, 9.814], [-9.23, 0.014, 9.839], [-6.088, 1.758, 10.408], [-12.373, 1.76, 10.408], [-3.095, 1.785, 10.38], [-1.52, 4.449, 10.38], [-13.801, -0.906, 10.409], [-4.661, 4.423, 10.409], [-10.811, -0.865, 10.414], [-7.65, -0.867, 10.415], [-9.231, 1.807, 10.46], [-7.461, 2.654, 12.48], [-10.996, 2.657, 12.48], [-1.378, 2.651, 12.507], [-3.234, -0.008, 12.505], [-4.393, 2.692, 12.548], [-0.22, 0.022, 12.548], [-9.233, 0.005, 12.575], [-12.179, 0.023, 12.654], [-6.283, 0.019, 12.65], [-5.104, 3.99, 14.837], [-13.364, -1.34, 14.84], [-5.069, 1.311, 14.832], [-13.399, 1.31, 14.838], [-2.298, 1.318, 14.856], [-2.32, 3.981, 14.855], [-7.886, 1.315, 14.92], [-10.586, 1.315, 14.924], [-10.572, -1.331, 14.917], [-7.896, -1.331, 14.913], [-6.48, 2.652, 17.014], [-3.676, -0.018, 16.999], [-11.988, 2.652, 17.021], [-9.234, -0.01, 17.013], [-0.943, 2.648, 17.0], [-3.714, 2.647, 17.086], [-0.903, -0.018, 17.092], [-9.237, 2.656, 17.184], [-6.452, -0.012, 17.095], [-12.017, -0.011, 17.103], [-7.844, 1.315, 19.195], [-5.072, 3.98, 19.167], [-13.39, 1.313, 19.182], [-10.624, -1.342, 19.203], [-2.307, 1.313, 19.17], [-7.842, -1.342, 19.196], [-5.074, 1.314, 19.171], [-13.39, -1.349, 19.184], [-10.627, 1.316, 19.206], [-2.31, 3.978, 19.17], [-9.234, 2.651, 21.262], [-6.459, -0.013, 21.245], [-0.924, -0.022, 21.254], [-12.006, -0.018, 21.266], [-3.69, 2.641, 21.244], [-6.465, 2.652, 21.355], [-3.688, -0.024, 21.343], [-12.003, 2.646, 21.382], [-9.236, -0.014, 21.375], [-0.923, 2.643, 21.361], [-7.854, -1.317, 23.502], [-5.078, 1.314, 23.493], [-13.389, -1.331, 23.539], [-10.615, 1.294, 23.543], [-2.303, 3.947, 23.493], [-7.849, 1.35, 23.52], [-5.077, 3.978, 23.469], [-13.385, 1.334, 23.535], [-10.62, -1.37, 23.54], [-2.309, 1.281, 23.511]]}}, {"contact_face": "(101)", "contact_strains_percent": [4.7, 1.2], "area_angstrom2": 73.8, "formula": "C81Al37Hf12Si83", "electron_barrier_eV": 0.92, "hole_barrier_eV": 1.99, "interface_energy_J_per_m2": 1.91, "rough_electron_barrier_at_the_opposite_face_eV": 1.79, "k_mesh": [4, 4, 1], "largest_force_eV_per_angstrom": 0.058, "relaxation_settled": true, "thickest_mixed_layer_angstrom": 0.0, "contact_atoms": 49, "contact_atoms_over_3.6_angstrom_from_the_semiconductors": 29, "structure_from_the_learned_potential": {"lattice_angstrom": [[-1.538, -7.993, 0.0], [9.23, 0.0, 0.0], [-2.341, 0.482, 35.107]], "species": ["Al", "Al", "Hf", "Hf", "Al", "Al", "Al", "Al", "Al", "Al", "Al", "Al", "Al", "Al", "Si", "C", "C", "C", "C", "C", "C", "C", "C", "C", "Si", "Si", "Si", "Si", "Si", "Si", "Si", "Si", "Si", "C", "C", "C", "C", "C", "C", "C", "C", "C", "Si", "Si", "Si", "Si", "Si", "Si", "Si", "Si", "Si", "C", "C", "C", "C", "C", "C", "C", "C", "C", "Si", "Si", "Si", "Si", "Si", "Si", "Si", "Si", "Si", "C", "C", "C", "C", "C", "C", "C", "C", "C", "Si", "Si", "Si", "Si", "Si", "Si", "Si", "Si", "Si", "C", "C", "C", "C", "C", "C", "C", "C", "C", "Si", "Si", "Si", "Si", "Si", "Si", "Si", "Si", "Si", "C", "C", "C", "C", "C", "C", "C", "C", "C", "Si", "Si", "Si", "Si", "Si", "Si", "Si", "Si", "Si", "C", "C", "C", "C", "C", "C", "C", "C", "C", "Si", "Si", "Si", "Si", "Si", "Si", "Si", "Si", "Si", "C", "C", "C", "C", "C", "C", "C", "C", "C", "Si", "Si", "Si", "Si", "Si", "Si", "Si", "Si", "Si", "C", "C", "C", "C", "C", "C", "C", "C", "C", "Si", "Si", "Si", "Si", "Si", "Si", "Si", "Si", "Si", "Si", "Hf", "Al", "Hf", "Al", "Al", "Hf", "Hf", "Al", "Al", "Al", "Al", "Al", "Al", "Al", "Al", "Al", "Al", "Hf", "Hf", "Al", "Al", "Hf", "Hf", "Al", "Al", "Al", "Al", "Al", "Al", "Al", "Al", "Al", "Al", "Hf", "Hf"], "cartesian_positions_angstrom": [[5.414, -3.302, -14.473], [4.668, -7.282, -14.42], [7.826, -1.757, -14.319], [7.088, -5.802, -14.317], [0.231, -4.206, -14.077], [1.122, -0.345, -13.954], [2.719, -7.028, -12.488], [4.75, -4.9, -12.432], [2.993, -1.996, -12.439], [5.866, -1.524, -12.396], [6.358, -7.517, -12.307], [7.451, -3.979, -12.306], [-0.12, -6.343, -12.27], [0.258, -2.1, -12.219], [1.792, -4.405, -12.217], [3.048, -7.108, -10.438], [4.634, -4.481, -10.429], [3.071, -1.781, -10.411], [6.111, -1.769, -10.389], [-0.014, -7.049, -10.379], [6.161, -7.154, -10.36], [7.695, -4.404, -10.362], [1.574, -4.446, -10.33], [0.012, -1.791, -10.306], [4.606, -6.256, -9.813], [1.544, -0.864, -9.805], [4.587, -0.883, -9.796], [6.131, -3.546, -9.782], [3.122, -3.546, -9.776], [7.667, -6.202, -9.766], [7.676, -0.922, -9.76], [1.543, -6.23, -9.749], [0.003, -3.554, -9.727], [4.608, -6.226, -7.896], [4.606, -0.881, -7.882], [1.543, -0.875, -7.885], [3.091, -3.551, -7.877], [6.145, -3.552, -7.875], [7.683, -6.211, -7.868], [7.684, -0.903, -7.862], [1.541, -6.217, -7.86], [0.008, -3.563, -7.846], [6.147, -0.004, -7.249], [9.226, -0.002, -7.25], [6.14, -5.331, -7.25], [1.548, -2.656, -7.25], [3.082, -5.329, -7.247], [4.617, -2.655, -7.243], [1.537, -7.993, -7.238], [7.688, -2.674, -7.235], [-0.002, -5.337, -7.231], [-0.002, -5.333, -5.337], [3.077, -5.328, -5.346], [1.541, -2.662, -5.348], [-0.002, -0.002, -5.347], [6.148, -5.329, -5.347], [4.615, -2.662, -5.344], [1.538, -7.993, -5.341], [7.69, -2.669, -5.339], [4.612, -7.993, -5.346], [7.688, -6.219, -4.724], [1.539, -6.217, -4.722], [0.002, -3.553, -4.724], [7.689, -0.889, -4.725], [4.613, -6.218, -4.723], [3.078, -3.551, -4.724], [1.538, -0.888, -4.723], [6.151, -3.554, -4.722], [4.614, -0.887, -4.722], [7.692, -6.217, -2.831], [1.538, -6.217, -2.831], [0.0, -3.553, -2.831], [7.692, -0.888, -2.831], [4.615, -6.217, -2.831], [3.077, -3.553, -2.831], [1.538, -0.888, -2.831], [6.153, -3.553, -2.831], [4.615, -0.888, -2.831], [6.153, -7.105, -2.204], [0.0, -7.105, -2.204], [7.692, -4.441, -2.204], [6.153, -1.776, -2.204], [3.077, -7.105, -2.204], [1.538, -4.441, -2.204], [0.0, -1.776, -2.204], [4.615, -4.441, -2.204], [3.077, -1.776, -2.204], [6.153, -7.105, -0.317], [0.0, -7.105, -0.317], [7.692, -4.441, -0.317], [6.153, -1.776, -0.317], [3.077, -7.105, -0.317], [1.538, -4.441, -0.317], [0.0, -1.776, -0.317], [4.615, -4.441, -0.317], [3.077, -1.776, -0.317], [0.0, -5.329, 0.314], [3.077, -5.329, 0.314], [1.538, -2.664, 0.314], [0.0, 0.0, 0.314], [6.153, -5.329, 0.314], [4.615, -2.664, 0.314], [1.538, -7.993, 0.314], [7.692, -2.664, 0.314], [4.615, -7.993, 0.314], [0.0, -5.329, 2.206], [3.077, -5.329, 2.206], [1.538, -2.664, 2.206], [0.0, 0.0, 2.206], [6.153, -5.329, 2.206], [4.615, -2.664, 2.206], [1.538, -7.993, 2.206], [7.692, -2.664, 2.206], [4.615, -7.993, 2.206], [6.153, -7.105, 2.831], [0.0, -7.105, 2.831], [7.692, -4.441, 2.831], [6.153, -1.776, 2.831], [3.077, -7.105, 2.831], [1.538, -4.441, 2.831], [0.0, -1.776, 2.831], [4.615, -4.441, 2.831], [3.077, -1.776, 2.831], [6.148, -7.105, 4.729], [-0.001, -7.095, 4.724], [7.691, -4.446, 4.716], [6.151, -1.778, 4.726], [3.077, -7.102, 4.731], [1.541, -4.443, 4.721], [-0.001, -1.772, 4.719], [4.622, -4.446, 4.718], [3.078, -1.776, 4.723], [7.684, -6.217, 5.354], [1.54, -6.216, 5.358], [-0.004, -3.553, 5.328], [7.689, -0.888, 5.351], [4.614, -6.214, 5.363], [3.088, -3.561, 5.332], [1.538, -0.876, 5.336], [6.159, -3.558, 5.345], [4.614, -0.886, 5.351], [-0.006, -3.553, 7.205], [3.101, -3.564, 7.215], [1.533, -0.867, 7.223], [6.168, -3.56, 7.238], [7.686, -0.888, 7.245], [4.615, -0.884, 7.251], [7.675, -6.216, 7.255], [1.536, -6.22, 7.272], [4.609, -6.21, 7.276], [1.551, -2.665, 7.761], [4.639, -2.668, 7.846], [-0.016, -5.318, 7.852], [7.698, -2.662, 7.87], [3.074, -0.014, 7.886], [9.212, -0.0, 7.884], [3.069, -5.321, 7.896], [6.156, 0.002, 7.892], [6.147, -5.32, 7.894], [1.579, -2.663, 9.585], [4.671, -2.668, 9.736], [-0.039, -5.305, 9.749], [7.717, -2.662, 9.776], [4.62, -7.983, 9.791], [9.188, -0.006, 9.805], [3.064, -0.032, 9.832], [3.053, -5.321, 9.85], [6.134, -5.313, 9.839], [1.471, -0.962, 10.329], [0.089, -3.5, 10.333], [3.095, -3.47, 10.339], [1.461, -6.232, 10.386], [4.662, -0.915, 10.424], [7.672, -6.22, 10.426], [6.194, -3.53, 10.473], [4.604, -6.221, 10.48], [7.663, -0.905, 10.539], [0.682, -2.331, 12.389], [3.03, -0.559, 12.516], [-0.146, -6.227, 12.546], [2.441, -4.837, 12.526], [4.66, -3.064, 12.727], [4.095, -7.278, 12.826], [6.384, -5.458, 13.022], [7.292, -1.774, 13.252], [0.494, -0.25, 13.997], [-0.23, -4.105, 14.014], [2.344, -2.655, 14.366], [1.69, -6.645, 14.49], [4.789, -1.122, 14.706], [4.06, -5.11, 14.746], [6.427, -3.582, 15.18], [5.706, -7.534, 15.068], [-0.248, -2.081, 15.857], [-1.018, -6.061, 15.749], [1.545, -4.538, 16.325], [2.318, -0.58, 16.314], [3.946, -3.016, 16.648], [3.197, -7.008, 16.688], [6.344, -1.458, 17.064], [5.6, -5.487, 17.082], [8.134, -3.994, 17.645], [7.384, -7.944, 17.597], [1.45, -2.463, 18.277], [0.651, -6.436, 18.234], [3.861, -0.894, 18.61], [3.073, -4.919, 18.623], [5.45, -3.363, 18.93], [4.83, -7.389, 18.955], [8.147, -1.865, 19.418], [7.379, -5.909, 19.489], [0.671, -4.381, 20.276], [1.518, -0.335, 20.224]]}, "structure_relaxed_in_r2scan": {"lattice_angstrom": [[-1.538, -7.993, 0.0], [9.23, 0.0, 0.0], [-2.28, 0.427, 35.166]], "species": ["Al", "Al", "Hf", "Hf", "Al", "Al", "Al", "Al", "Al", "Al", "Al", "Al", "Al", "Al", "Si", "C", "C", "C", "C", "C", "C", "C", "C", "C", "Si", "Si", "Si", "Si", "Si", "Si", "Si", "Si", "Si", "C", "C", "C", "C", "C", "C", "C", "C", "C", "Si", "Si", "Si", "Si", "Si", "Si", "Si", "Si", "Si", "C", "C", "C", "C", "C", "C", "C", "C", "C", "Si", "Si", "Si", "Si", "Si", "Si", "Si", "Si", "Si", "C", "C", "C", "C", "C", "C", "C", "C", "C", "Si", "Si", "Si", "Si", "Si", "Si", "Si", "Si", "Si", "C", "C", "C", "C", "C", "C", "C", "C", "C", "Si", "Si", "Si", "Si", "Si", "Si", "Si", "Si", "Si", "C", "C", "C", "C", "C", "C", "C", "C", "C", "Si", "Si", "Si", "Si", "Si", "Si", "Si", "Si", "Si", "C", "C", "C", "C", "C", "C", "C", "C", "C", "Si", "Si", "Si", "Si", "Si", "Si", "Si", "Si", "Si", "C", "C", "C", "C", "C", "C", "C", "C", "C", "Si", "Si", "Si", "Si", "Si", "Si", "Si", "Si", "Si", "C", "C", "C", "C", "C", "C", "C", "C", "C", "Si", "Si", "Si", "Si", "Si", "Si", "Si", "Si", "Si", "Si", "Hf", "Al", "Hf", "Al", "Al", "Hf", "Hf", "Al", "Al", "Al", "Al", "Al", "Al", "Al", "Al", "Al", "Al", "Hf", "Hf", "Al", "Al", "Hf", "Hf", "Al", "Al", "Al", "Al", "Al", "Al", "Al", "Al", "Al", "Al", "Hf", "Hf"], "cartesian_positions_angstrom": [[5.433, -3.278, -14.489], [4.673, -7.243, -14.433], [7.806, -1.725, -14.308], [7.073, -5.755, -14.323], [0.208, -4.158, -14.052], [1.12, -0.327, -13.93], [2.66, -7.045, -12.458], [4.707, -4.882, -12.41], [2.966, -1.911, -12.41], [5.9, -1.5, -12.36], [6.421, -7.479, -12.298], [7.45, -3.997, -12.279], [-0.113, -6.32, -12.24], [0.198, -2.073, -12.192], [1.78, -4.463, -12.226], [3.052, -7.111, -10.438], [4.64, -4.478, -10.428], [3.07, -1.789, -10.4], [6.111, -1.774, -10.386], [-0.017, -7.06, -10.372], [6.16, -7.152, -10.365], [7.703, -4.408, -10.352], [1.583, -4.445, -10.339], [0.008, -1.792, -10.29], [4.61, -6.253, -9.806], [1.542, -0.869, -9.786], [4.588, -0.887, -9.787], [6.138, -3.55, -9.772], [3.123, -3.551, -9.769], [7.67, -6.207, -9.753], [7.676, -0.92, -9.751], [1.542, -6.231, -9.746], [0.011, -3.554, -9.718], [4.61, -6.228, -7.894], [4.606, -0.882, -7.879], [1.547, -0.878, -7.877], [3.095, -3.555, -7.875], [6.147, -3.554, -7.874], [7.683, -6.214, -7.862], [7.683, -0.904, -7.859], [1.543, -6.219, -7.86], [0.013, -3.567, -7.843], [6.148, -0.004, -7.246], [9.227, -0.005, -7.247], [6.143, -5.332, -7.247], [1.551, -2.66, -7.246], [3.084, -5.332, -7.246], [4.62, -2.658, -7.242], [1.539, -7.994, -7.235], [7.691, -2.675, -7.236], [0.0, -5.339, -7.23], [0.001, -5.334, -5.337], [3.079, -5.328, -5.346], [1.543, -2.664, -5.347], [-0.0, -0.003, -5.346], [6.149, -5.331, -5.347], [4.618, -2.662, -5.344], [1.54, -7.994, -5.339], [7.692, -2.67, -5.341], [4.613, -7.994, -5.346], [7.69, -6.22, -4.723], [1.54, -6.218, -4.721], [0.003, -3.555, -4.723], [7.691, -0.89, -4.725], [4.614, -6.218, -4.723], [3.08, -3.552, -4.724], [1.539, -0.889, -4.723], [6.153, -3.555, -4.722], [4.616, -0.888, -4.721], [7.692, -6.217, -2.831], [1.538, -6.217, -2.831], [0.0, -3.553, -2.831], [7.692, -0.888, -2.831], [4.615, -6.217, -2.831], [3.077, -3.553, -2.831], [1.538, -0.888, -2.831], [6.153, -3.553, -2.831], [4.615, -0.888, -2.831], [6.153, -7.105, -2.204], [0.0, -7.105, -2.204], [7.692, -4.441, -2.204], [6.153, -1.776, -2.204], [3.077, -7.105, -2.204], [1.538, -4.441, -2.204], [0.0, -1.776, -2.204], [4.615, -4.441, -2.204], [3.077, -1.776, -2.204], [6.153, -7.105, -0.317], [0.0, -7.105, -0.317], [7.692, -4.441, -0.317], [6.153, -1.776, -0.317], [3.077, -7.105, -0.317], [1.538, -4.441, -0.317], [0.0, -1.776, -0.317], [4.615, -4.441, -0.317], [3.077, -1.776, -0.317], [0.0, -5.329, 0.314], [3.077, -5.329, 0.314], [1.538, -2.664, 0.314], [0.0, 0.0, 0.314], [6.153, -5.329, 0.314], [4.615, -2.664, 0.314], [1.538, -7.993, 0.314], [7.692, -2.664, 0.314], [4.615, -7.993, 0.314], [0.0, -5.329, 2.206], [3.077, -5.329, 2.206], [1.538, -2.664, 2.206], [0.0, 0.0, 2.206], [6.153, -5.329, 2.206], [4.615, -2.664, 2.206], [1.538, -7.993, 2.206], [7.692, -2.664, 2.206], [4.615, -7.993, 2.206], [6.153, -7.105, 2.831], [0.0, -7.105, 2.831], [7.692, -4.441, 2.831], [6.153, -1.776, 2.831], [3.077, -7.105, 2.831], [1.538, -4.441, 2.831], [0.0, -1.776, 2.831], [4.615, -4.441, 2.831], [3.077, -1.776, 2.831], [6.142, -7.102, 4.729], [-0.006, -7.093, 4.723], [7.685, -4.444, 4.715], [6.148, -1.774, 4.724], [3.07, -7.1, 4.728], [1.535, -4.439, 4.722], [-0.008, -1.77, 4.719], [4.616, -4.442, 4.717], [3.071, -1.772, 4.724], [7.678, -6.215, 5.351], [1.534, -6.212, 5.354], [-0.013, -3.55, 5.328], [7.683, -0.885, 5.353], [4.604, -6.21, 5.358], [3.081, -3.557, 5.331], [1.529, -0.872, 5.335], [6.153, -3.553, 5.34], [4.609, -0.882, 5.347], [-0.016, -3.545, 7.204], [3.085, -3.557, 7.216], [1.519, -0.863, 7.219], [6.154, -3.551, 7.228], [7.675, -0.882, 7.246], [4.606, -0.878, 7.24], [7.665, -6.214, 7.25], [1.525, -6.21, 7.269], [4.594, -6.203, 7.27], [1.538, -2.654, 7.77], [4.625, -2.659, 7.841], [-0.032, -5.312, 7.851], [7.682, -2.657, 7.872], [3.061, -0.008, 7.869], [9.2, 0.005, 7.894], [3.056, -5.312, 7.899], [6.145, 0.01, 7.89], [6.134, -5.314, 7.885], [1.557, -2.641, 9.595], [4.649, -2.645, 9.723], [-0.048, -5.29, 9.742], [7.695, -2.659, 9.77], [4.609, -7.97, 9.782], [9.179, 0.012, 9.813], [3.051, -0.011, 9.8], [3.043, -5.298, 9.875], [6.116, -5.301, 9.814], [1.464, -0.934, 10.347], [0.062, -3.484, 10.337], [3.077, -3.428, 10.352], [1.447, -6.221, 10.385], [4.647, -0.887, 10.406], [7.654, -6.194, 10.448], [6.162, -3.52, 10.454], [4.599, -6.216, 10.472], [7.648, -0.902, 10.55], [0.686, -2.397, 12.404], [3.058, -0.658, 12.545], [-0.081, -6.248, 12.546], [2.485, -4.839, 12.54], [4.818, -3.139, 12.827], [4.097, -7.288, 12.865], [6.458, -5.604, 13.182], [7.371, -1.719, 13.276], [0.541, -0.234, 14.058], [-0.191, -4.13, 14.056], [2.38, -2.682, 14.43], [1.721, -6.691, 14.511], [4.853, -1.153, 14.766], [4.088, -5.127, 14.804], [6.453, -3.577, 15.206], [5.725, -7.562, 15.169], [-0.222, -2.089, 15.892], [-0.946, -6.089, 15.822], [1.586, -4.575, 16.362], [2.354, -0.59, 16.36], [3.986, -3.033, 16.704], [3.237, -7.029, 16.756], [6.402, -1.48, 17.142], [5.654, -5.496, 17.144], [8.185, -4.002, 17.678], [7.437, -7.972, 17.664], [1.488, -2.481, 18.33], [0.69, -6.459, 18.31], [3.907, -0.916, 18.661], [3.099, -4.937, 18.678], [5.494, -3.38, 18.988], [4.898, -7.409, 19.021], [8.169, -1.882, 19.476], [7.407, -5.919, 19.545], [0.745, -4.389, 20.401], [1.586, -0.379, 20.34]]}}], "notes_on_the_results": {"notes": ["the search could add or remove atoms at the chemical potentials given, as if from a reservoir, and the interface energy includes what that gained; had the two crystals been their only source, with pure elements left over, the same cells would give 1.88 J/m², or less if those elements reacted in turn"]}, "run_times": ["structure search with the learned potential PET-MAD, 2 runs (213 to 240 atoms): 753 to 901 s each on 16 vCPUs (Intel Xeon).", "r²SCAN relaxation in our DFT code, 2 runs (213 to 240 atoms): 192 to 289 s each on 16 vCPUs (AMD EPYC).", "r²SCAN single point in our DFT code (240 atoms): 1,165 s on 16 vCPUs (AMD EPYC).", "r²SCAN single point in our DFT code (213 atoms): 142 s on 16 vCPUs (AMD EPYC)."]}